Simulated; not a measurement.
{"formula": "Ba2NiMoO6", "space_group": "Fm-3m", "property": "dielectric response", "method": {"name": "PBEsol+U (U = 4.38 eV on Mo and 6.2 eV on Ni) perturbation theory, at 0 K, in its magnetic order and averaged over that order's domains", "program": "dft", "known_error": "In our tests of PBEsol on magnetic insulators, nearly all with a U, the electronic permittivity was typically 17% above the measured one (17 crystals, whose mean errors ran from 5 to 40%), and the static one typically 15% off, mostly too high, and at worst by about 43% (19, many measured at room temperature)."}, "notes": ["The indices and the reflectance, at normal incidence, hold well below the gap and above the vibrations, and the polarisability is by Clausius and Mossotti's relation.", "Tensors have x along a and y in the plane of a and b, and a Born tensor is that of the atom at its site's listed position, with a row for each direction of the field.", "The listed frequencies are harmonic, at Γ and transverse, with each degenerate set given once. Stability away from Γ wasn't calculated.", "The remaining notes are on the crystal's structure and ground state.", "In our tests on oxides of divalent Mn or Ni, the gap in r²SCAN with a U was mostly too narrow, by up to 1.8 eV.", "r²SCAN+U can choose the wrong magnetic order, or give one to a crystal that really has none."], "caution": "Some of these results are doubtful; see the notes after them.", "structure": {"cell": {"a": 8.068}, "sites": [["Ba", "8c", 0.25, 0.25, 0.25], ["Ni", "4a", 0, 0, 0], ["Mo", "4b", 0.5, 0.5, 0.5], ["O", "24e", 0.2613, 0, 0]], "relaxed_in": "r²SCAN+U (U = 2.4 eV on Ni and 2.7 eV on Mo)", "starting_structure": "a measured one from the Crystallography Open Database"}, "values": {"static_permittivity": 22.6, "electronic_permittivity": 5.51, "ionic_permittivity": 17.1, "refractive_index": 2.35, "principal_refractive_indices": [2.347, 2.347, 2.347], "birefringence": 0.0, "reflectance_below_the_gap": 0.162, "electronic_polarisability_Å3_per_formula_unit": 18.5, "static_permittivity_tensor": [[22.6, 0, 0], [0, 22.6, 0], [0, 0, 22.6]], "electronic_permittivity_tensor": [[5.51, 0, 0], [0, 5.51, 0], [0, 0, 5.51]], "born_charges_e": [{"site": "Ba", "mean": 2.88}, {"site": "Ni", "mean": 2.85}, {"site": "Mo", "mean": 7.2}, {"site": "O", "mean": -2.63, "tensor": [[-4.24, 0, 0], [0, -1.83, 0], [0, 0, -1.83]]}], "infrared_active_frequencies_cm-1": [138, 231, 344, 566], "permittivity_that_each_adds": [5.65, 5.36, 4.24, 1.84], "other_optical_frequencies_cm-1": [118, 127, 267, 418, 541, 783], "highest_polar_longitudinal_frequency_cm-1": 705}, "ground_state": {"method": "r²SCAN+U", "program": "dft", "energy_above_hull_meV_per_atom": 0, "magnetic_order": "antiferromagnetic"}, "notes_on_the_results": {"notes": ["Perturbation theory here doesn't take r²SCAN+U with spin, so the crystal was relaxed again in PBEsol+U, with a U of 4.38 eV on Mo and 6.2 eV on Ni. These results are for that crystal, and the structure that is given is the one from which it began. The new cell is 1.7% smaller, and its gap on the k-mesh is 2.49 eV.", "Of the 17.1 that the ions add to the mean permittivity, 5.65 comes from the vibration at 138 cm⁻¹ (kinetic energy 48% Ba, 21% O, 16% Mo and 15% Ni), 5.36 from that at 231 cm⁻¹ (73% Ni and 22% O) and 4.24 from that at 344 cm⁻¹ (53% Mo and 46% O). The polar vibrations' mean frequency, weighted by what each adds and taken over inverse squares, is 197 cm⁻¹.", "The lowest optical vibration's kinetic energy is 100% Ba, and the highest one's 100% O.", "The structure's symmetry forbids piezoelectricity."]}, "run_times": {"this_property": ["PBEsol+U single point, 2 runs (20 atoms, spin-polarised): 19 s (32 k-points) and 54 s (196 k-points) on 4 vCPUs (Intel Xeon).", "PBEsol+U relaxation (20 atoms, 32 k-points, spin-polarised, 6 steps): 69 s on 4 vCPUs (Intel Xeon).", "PBEsol+U single point with band energies, 3 runs (20 atoms, 196 k-points, spin-polarised): from 11 s (bands at 22 k-points) to 14 s (bands at 47 k-points) on 16 vCPUs (AMD EPYC), summing to 36 s.", "PBEsol+U DFPT Γ-point phonons, permittivity and Born charges with their ground state (20 atoms, 64 k-points, 128-point k-mesh for the field's response in a reduced basis, spin-polarised): 10 min on 16 vCPUs (AMD EPYC).", "Together these used 3.1 vCPU-hours."]}}